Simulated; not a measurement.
{"subject": "A step of wet etching: the Ga–P bond of Ga(OH)₂(H₂O)–PH₂, attacked in water by H₃PO₄, with 2 further water molecules", "context": "The cluster is a free molecule that stands for one site of GaP, with no lattice to hold it. A metal starts with at most four neighbours here, fewer than it has in many solids, and so may react far more easily than its film. Its levels include its uptake of water, which is taken to be fast, so they aren't like for like with a nonmetal's. It can take up only the case's own few waters, which it shares with any second metal, so it may still have too few. The etchant is met in hot phosphoric acid. Clusters and etchants are crossed systematically, so this needn't be a workable etch, and one step's rate isn't a film's etch rate.", "cluster_smiles": "[OH][Ga:1]([OH])(<-[OH2])[PH2:2]", "etchant_smiles": "[OH:3]P(O)(O)=O", "numbered_atoms": "1 is the centre, 2 leaves it, and 3 or an atom like it attacks. Protons on N, O, S and halogens are free to move, so the names are of the starting forms.", "total_charge": 0, "method": {"search": "A learned potential (OrbMol-v2), with a correction for the solvent that we fitted to DFT, searched at random for the complexes, intermediates and saddles, with protons passing directly or by way of the other molecules. It kept only paths on which the named etchant breaks the named bond, though a water may bind the centre too, and which leave the cluster's other bonds whole. So an attack by another of the molecules, on another bond or on a capping group may be faster. Most of that search ran on a quicker network that we taught to copy the potential, which then refined the lowest. A second search tried more of the waters on each metal, and other ways of sharing them and their protons, at the minima and saddles of the likelier paths, and a third did so again at those that then seemed to decide the barrier. DFT converged those that seemed clearly lower, and ωB97M-V chose among them. B3LYP-D4 binds each of a metal's ligands about 10 kJ/mol more weakly than ωB97M-V. That, and its liking for H₃O⁺, were then allowed for in choosing those forms, the paths and the side wells. All structures are closed shells, so no path by way of radicals, or of the solid's own electrons and holes, was searched.", "structures_and_vibrations": "B3LYP-D4 in PySCF, in a C-PCM continuum of water with SMD's radii (but at least 2 Å for metals), then converged the lowest candidates, followed each saddle downhill to both its ends by relaxations in short steps, and gave the vibrations, by differences of its forces. Its basis is def2-SVP on H to F, and def2-TZVP on heavier atoms without the main groups' f functions, with diffuse functions on N, chalcogens and halogens. Every structure, vibration and energy here is from DFT or beyond. ", "energies": "Final energies are single points by PySCF, in the def2-TZVPD basis with density fitting, in SMD's continuum of water at 25 °C, with SMD18's radii for Br and I and at least 2 Å for each metal. Elements past Kr have def2's scalar-relativistic core potentials, and there is no other relativity, no spin–orbit coupling and no counterpoise correction. The second continuum is C-PCM, with 1.2 times the van der Waals radii (1.32 Å for H, and at least 2.4 Å for metals) and no surface tensions. The values in a vacuum are on the same structures. There most ions with two or more negative charges don't bind their last electrons, which only the basis holds in. CCSD(T) is a composite estimate of its basis limit in a vacuum, with ωB97M-V's solvation energy added: Hartree–Fock in quadruple zeta, MP2's correlation extrapolated from triple and quadruple zeta (both by PySCF), and Psi4's DLPNO-CCSD(T) less its local MP2 in triple zeta, with its normal cut-offs, but for a tight one on pairs and looser ones on triples. The bases are jun-cc-pV(n+d)Z for H, B to F and Al to Cl, cc-pwCVnZ for the d block, and aug-cc-pwCVnZ less its highest diffuse shell for the heavier p block, with core potentials from Cu on. The d block's outer cores and the heavier p block's d shells are correlated, and other cores are frozen. On 14 small reactions of ours, the local approximation was 0.014 eV (0.6% of their mean size) from canonical CCSD(T) on average, and at most 0.04 eV (3%), and bound every complex a little too weakly.", "charges_and_bond_orders": "Charges, Wiberg's bond orders (both in intrinsic atomic orbitals) and frontier levels are ωB97M-V's in SMD. Atoms are numbered by their lines in that point's own structure, and angles are in degrees.", "free_energies": "A free energy adds to each method's energy the zero-point and thermal terms of a rigid rotor and harmonic oscillator, with Grimme's free-rotor entropy for soft modes, at 1 mol/L. Each state is the lowest arrangement that was found for it, with no symmetry number or entropy of conformers, so values are for one bond. Changes of conformer and of hydrogen bonds, the moves of protons away from an intermediate's centre or within the reactants' and products' complexes, and a metal's uptake of water are all taken to be fast.", "barriers_and_rates": "The barrier is the largest rise in free energy along the path, from the separate reactants, their complex, or any intermediate that is reached before that rise's top. B3LYP-D4, with estimated thermal terms, judges which minima off the path are so reached. But where such a minimum seemed deep enough to raise the barrier, and its way in lay within about 30 kJ/mol of that top, ωB97M-V at 25 °C settles it for all methods. Every method's barrier is along the path that is lowest by ωB97M-V, which needn't be its own lowest. Rates are Eyring's, with no tunnelling or recrossing. The continuum is that of pure water at 25 °C at every temperature, which is a rough stand-in for a hot or concentrated bath, and its own entropy is counted in the energy. Bringing molecules together costs a gas's entropy here, so a barrier from the separate reactants probably grows too fast with temperature, by roughly 15 kJ/mol in 100 K, and these rates give no reliable activation energy."}, "known_errors": "These calculations missed their check against measurements, in every method. On 31 measured rates of molecules in water, ωB97M-V's barriers are 13 kJ/mol (17%) off on average, which is over a hundredfold in rate. It orders 49 of 53 clearly different pairs of molecules' rates rightly, but its differences are about as far off as the measured ones are large. Against 19 etch rates of Si, Ge and their compounds, each taken as one site's barrier, it's 27 kJ/mol (30%) off, and orders only 16 of 21 clear pairs rightly, so it doesn't predict selectivities. Its 22 activation energies are 30 kJ/mol (51%) too low on average. No molecule tested an oxidation, fluoride's attack on Si, or any bond of Si or Ge but Si–O, and nothing tested HfO₂, ZrO₂, a low-k film or any III–V compound but AlN. For metals, ωB97M-V's barriers are 15 kJ/mol (29%) too low on average for eight exchanges on dissolved Al and Ga. Against nine etch rates of metals' oxides they are 44 (54%) too low, and order only 8 of 14 clear pairs rightly. In our own tests, three new searches in place of the one, with an earlier and less thorough way of following them up, moved 102 barriers by 4 kJ/mol (6%) on average, 13 of them by over 10, and by at most 26. Converging and vibrating the structures again in a triple-zeta basis on every atom moved 21 smaller cases' barriers by 1.2 kJ/mol (1.4%) on average, and by at most 4. The forces leave out the grid's response. Adding it, on a finer grid, moved 34 structures' free energies by 0.3 kJ/mol on average (0.4% of a typical barrier), and by at most 3.", "separate_reactants": {"about": "The zero of every level is the cluster alone at 1 mol/L, and the etchant together with its waters at 1 mol/L, each in the continuum. Its metal has taken up no more water there, so the other levels include any that it then binds. The etchant's waters are arranged as in a further search, for forms with fewer hydrogen bonds, whose softer vibrations lower the free energy. ", "cluster": {"centre": "Ga2", "centre's_charge": 1.12, "centre's_neighbours": [{"atoms": "Ga2–P5", "group": "PH₂, which leaves", "length_ang": 2.334, "bond_order": 0.93, "charge": -0.23}, {"atoms": "Ga2–O1", "group": "OH", "length_ang": 1.851, "bond_order": 0.69, "charge": -0.94, "hydrogen_bonds_accepted": 0, "angle_from_the_leaving_atom": 122}, {"atoms": "Ga2–O3", "group": "OH", "length_ang": 1.849, "bond_order": 0.69, "charge": -0.94, "hydrogen_bonds_accepted": 0, "angle_from_the_leaving_atom": 123}, {"atoms": "Ga2–O4", "group": "OH₂", "length_ang": 2.085, "bond_order": 0.33, "charge": -0.68, "hydrogen_bonds_accepted": 0, "angle_from_the_leaving_atom": 106}], "highest_filled_eV": -9.185, "lowest_empty_eV": 0.52}, "etchant_with_its_waters": {"molecules": "H₃PO₄ + 2 H₂O", "highest_filled_eV": -11.094}}, "mechanism": "binding first: the metal takes a new group, beside its waters or in place of one, and the bond breaks afterwards", "lowest_path_found": [{"point": "the reactants' complex", "molecules": "GaH₇PO₃⁺ + H₂PO₄⁻ + 2 H₂O", "free_energy_at_25_C_kJ_per_mol": {"ωB97M-V": -19.4, "PBE0-D3(BJ)": -32.1, "r²SCAN-D4": -33.5, "LC-ωPBE-D3(BJ)": -21.5, "ωB97M-V in C-PCM": -18.5}, "energy_without_thermal_terms_by_ωB97M-V_kJ_per_mol": -98.0, "centre": "Ga2", "centre's_charge": 1.14, "centre's_neighbours": [{"atoms": "Ga2–P5", "group": "PH₂, which leaves", "length_ang": 2.318, "bond_order": 1.0, "charge": -0.18}, {"atoms": "Ga2–O1", "group": "OH", "length_ang": 1.857, "bond_order": 0.64, "charge": -0.86, "hydrogen_bonds_accepted": 1, "angle_from_the_leaving_atom": 128}, {"atoms": "Ga2–O3", "group": "OH₂", "length_ang": 1.964, "bond_order": 0.45, "charge": -0.7, "hydrogen_bonds_accepted": 0, "angle_from_the_leaving_atom": 113}, {"atoms": "Ga2–O4", "group": "OH₂", "length_ang": 1.954, "bond_order": 0.47, "charge": -0.72, "hydrogen_bonds_accepted": 0, "angle_from_the_leaving_atom": 112}]}, {"point": "saddle 1", "what": "Between the two ends of its descents, Ga2–O10 forms.", "unstable_mode_per_cm": "65i", "that_mode_mostly_changes": ["Ga2–O10"], "free_energy_at_25_C_kJ_per_mol": {"ωB97M-V": 8.9, "PBE0-D3(BJ)": 5.7, "r²SCAN-D4": 2.5, "LC-ωPBE-D3(BJ)": 11.7, "ωB97M-V in C-PCM": 11.4}, "energy_without_thermal_terms_by_ωB97M-V_kJ_per_mol": -69.9, "centre": "Ga2", "centre's_charge": 1.08, "centre's_neighbours": [{"atoms": "Ga2–P5", "group": "PH₂, which leaves", "length_ang": 2.315, "bond_order": 0.99, "charge": -0.17}, {"atoms": "Ga2–O1", "group": "OH", "length_ang": 1.863, "bond_order": 0.64, "charge": -0.87, "hydrogen_bonds_accepted": 1, "angle_from_the_leaving_atom": 132}, {"atoms": "Ga2–O3", "group": "OH₂", "length_ang": 2.021, "bond_order": 0.4, "charge": -0.69, "hydrogen_bonds_accepted": 0, "angle_from_the_leaving_atom": 106}, {"atoms": "Ga2–O4", "group": "OH₂", "length_ang": 1.951, "bond_order": 0.48, "charge": -0.72, "hydrogen_bonds_accepted": 0, "angle_from_the_leaving_atom": 118}, {"atoms": "Ga2–O10", "group": "O(P)", "length_ang": 2.871, "bond_order": 0.11, "charge": -1.08, "hydrogen_bonds_accepted": 0, "angle_from_the_leaving_atom": 78}]}, {"point": "intermediate 1", "what": "an intermediate with the bond whole, and a new group other than water on the metal", "molecules": "GaH₇P₂O₆ + 3 H₂O", "free_energy_at_25_C_kJ_per_mol": {"ωB97M-V": -39.5, "PBE0-D3(BJ)": -49.1, "r²SCAN-D4": -49.2, "LC-ωPBE-D3(BJ)": -40.6, "ωB97M-V in C-PCM": -47.8}, "energy_without_thermal_terms_by_ωB97M-V_kJ_per_mol": -117.1, "centre": "Ga2", "centre's_charge": 1.11, "centre's_neighbours": [{"atoms": "Ga2–P5", "group": "PH₂, which leaves", "length_ang": 2.32, "bond_order": 0.98, "charge": -0.19}, {"atoms": "Ga2–O1", "group": "OH₂", "length_ang": 1.981, "bond_order": 0.43, "charge": -0.7, "hydrogen_bonds_accepted": 0, "angle_from_the_leaving_atom": 110}, {"atoms": "Ga2–O4", "group": "OH", "length_ang": 1.858, "bond_order": 0.65, "charge": -0.88, "hydrogen_bonds_accepted": 1, "angle_from_the_leaving_atom": 126}, {"atoms": "Ga2–O10", "group": "O(P)", "length_ang": 1.897, "bond_order": 0.54, "charge": -0.97, "hydrogen_bonds_accepted": 0, "angle_from_the_leaving_atom": 112}]}, {"point": "saddle 2", "what": "Between the two ends of its descents, H14 moves from O8 to O3 and H20 moves from O3 to P5.", "unstable_mode_per_cm": "1142i", "that_mode_mostly_changes": ["O3–H20", "P5–H20"], "free_energy_at_25_C_kJ_per_mol": {"ωB97M-V": 27.2, "PBE0-D3(BJ)": 4.6, "r²SCAN-D4": 0.3, "LC-ωPBE-D3(BJ)": 11.0, "ωB97M-V in C-PCM": 19.4}, "energy_without_thermal_terms_by_ωB97M-V_kJ_per_mol": -38.8, "centre": "Ga2", "centre's_charge": 1.17, "centre's_neighbours": [{"atoms": "Ga2–P5", "group": "PH₃, which leaves", "length_ang": 2.365, "bond_order": 0.78, "charge": -0.0}, {"atoms": "Ga2–O1", "group": "OH", "length_ang": 1.863, "bond_order": 0.64, "charge": -0.88, "hydrogen_bonds_accepted": 1, "angle_from_the_leaving_atom": 116}, {"atoms": "Ga2–O9", "group": "O(P)", "length_ang": 1.911, "bond_order": 0.51, "charge": -0.98, "hydrogen_bonds_accepted": 0, "angle_from_the_leaving_atom": 107}, {"atoms": "Ga2–O11", "group": "OH", "length_ang": 1.845, "bond_order": 0.7, "charge": -0.94, "hydrogen_bonds_accepted": 0, "angle_from_the_leaving_atom": 116}], "other_changing_bonds": [{"atoms": "O3–H20", "length_ang": 1.276, "bond_order": 0.36}, {"atoms": "P5–H20", "length_ang": 1.67, "bond_order": 0.56}]}, {"point": "intermediate 2", "what": "an intermediate with the bond whole, and a new group other than water on the metal", "molecules": "GaH₉P₂O₇ + 2 H₂O", "free_energy_at_25_C_kJ_per_mol": {"ωB97M-V": -16.0, "PBE0-D3(BJ)": -17.7, "r²SCAN-D4": -25.5, "LC-ωPBE-D3(BJ)": -21.5, "ωB97M-V in C-PCM": -19.9}, "energy_without_thermal_terms_by_ωB97M-V_kJ_per_mol": -92.3, "centre": "Ga2", "centre's_charge": 1.22, "centre's_neighbours": [{"atoms": "Ga2–P5", "group": "PH₃, which leaves", "length_ang": 2.66, "bond_order": 0.46, "charge": 0.23}, {"atoms": "Ga2–O1", "group": "OH", "length_ang": 1.863, "bond_order": 0.63, "charge": -0.88, "hydrogen_bonds_accepted": 1, "angle_from_the_leaving_atom": 93}, {"atoms": "Ga2–O3", "group": "OH", "length_ang": 1.843, "bond_order": 0.7, "charge": -0.93, "hydrogen_bonds_accepted": 0, "angle_from_the_leaving_atom": 95}, {"atoms": "Ga2–O4", "group": "OH₂", "length_ang": 2.071, "bond_order": 0.34, "charge": -0.7, "hydrogen_bonds_accepted": 0, "angle_from_the_leaving_atom": 175}, {"atoms": "Ga2–O6", "group": "O(P)", "length_ang": 1.894, "bond_order": 0.52, "charge": -0.98, "hydrogen_bonds_accepted": 0, "angle_from_the_leaving_atom": 84}]}, {"point": "saddle 3", "what": "Between the two ends of its descents, Ga2–P5 breaks.", "unstable_mode_per_cm": "48i", "that_mode_mostly_changes": ["Ga2–P5"], "free_energy_at_25_C_kJ_per_mol": {"ωB97M-V": -20.4, "PBE0-D3(BJ)": -18.7, "r²SCAN-D4": -25.5, "LC-ωPBE-D3(BJ)": -22.0, "ωB97M-V in C-PCM": -21.1}, "energy_without_thermal_terms_by_ωB97M-V_kJ_per_mol": -94.4, "note": "By ωB97M-V, with the thermal terms, it lies under a neighbouring minimum, and so is no barrier from that side.", "centre": "Ga2", "centre's_charge": 1.31, "centre's_neighbours": [{"atoms": "Ga2–P5", "group": "PH₃, which leaves", "length_ang": 3.101, "bond_order": 0.23, "charge": 0.12}, {"atoms": "Ga2–O1", "group": "OH", "length_ang": 1.843, "bond_order": 0.65, "charge": -0.87, "hydrogen_bonds_accepted": 1, "angle_from_the_leaving_atom": 86}, {"atoms": "Ga2–O3", "group": "OH", "length_ang": 1.825, "bond_order": 0.73, "charge": -0.92, "hydrogen_bonds_accepted": 0, "angle_from_the_leaving_atom": 88}, {"atoms": "Ga2–O4", "group": "OH₂", "length_ang": 1.992, "bond_order": 0.4, "charge": -0.69, "hydrogen_bonds_accepted": 0, "angle_from_the_leaving_atom": 173}, {"atoms": "Ga2–O6", "group": "O(P)", "length_ang": 1.87, "bond_order": 0.54, "charge": -0.97, "hydrogen_bonds_accepted": 0, "angle_from_the_leaving_atom": 75}]}, {"point": "the products' complex", "molecules": "GaH₆PO₇ + H₃P + 2 H₂O", "free_energy_at_25_C_kJ_per_mol": {"ωB97M-V": -25.3, "PBE0-D3(BJ)": -25.8, "r²SCAN-D4": -30.8, "LC-ωPBE-D3(BJ)": -28.1, "ωB97M-V in C-PCM": -21.6}, "energy_without_thermal_terms_by_ωB97M-V_kJ_per_mol": -97.9, "centre": "Ga2", "centre's_charge": 1.4, "centre's_neighbours": [{"atoms": "Ga2–P5", "group": "PH₃, which leaves", "length_ang": 4.133, "bond_order": 0, "charge": 0.07}, {"atoms": "Ga2–O1", "group": "OH", "length_ang": 1.837, "bond_order": 0.67, "charge": -0.88, "hydrogen_bonds_accepted": 1}, {"atoms": "Ga2–O3", "group": "OH₂", "length_ang": 1.951, "bond_order": 0.43, "charge": -0.69, "hydrogen_bonds_accepted": 0}, {"atoms": "Ga2–O4", "group": "OH", "length_ang": 1.821, "bond_order": 0.74, "charge": -0.92, "hydrogen_bonds_accepted": 0}, {"atoms": "Ga2–O9", "group": "O(P)", "length_ang": 1.863, "bond_order": 0.56, "charge": -0.97, "hydrogen_bonds_accepted": 0}]}], "barrier": {"at_25_C_kJ_per_mol": {"ωB97M-V": 66.7, "PBE0-D3(BJ)": 53.7, "r²SCAN-D4": 49.6, "LC-ωPBE-D3(BJ)": 51.6, "ωB97M-V in C-PCM": 67.2}, "range_over_the_methods_kJ_per_mol": 17.6, "that_range_as_percent_of_ωB97M-V's_barrier": 26, "by_ωB97M-V_it_runs": "from intermediate 1 to saddle 2", "its_parts_by_ωB97M-V_kJ_per_mol": {"energy_in_a_vacuum": 98.6, "the_continuum": -20.3, "zero_point_energy": -13.7, "thermal_enthalpy": -2.0, "minus_T_times_entropy": 4.1}, "the_same_rise_by_the_structures'_B3LYP-D4_kJ_per_mol": 57.0}, "rates": [{"celsius": 25, "barrier_by_ωB97M-V_kJ_per_mol": 66.7, "log10_of_the_rate_per_second_with_1_mol_per_L_of_etchant": {"ωB97M-V": 1.1, "PBE0-D3(BJ)": 3.4, "r²SCAN-D4": 4.1, "LC-ωPBE-D3(BJ)": 3.7, "ωB97M-V in C-PCM": 1.0}}, {"celsius": 80, "barrier_by_ωB97M-V_kJ_per_mol": 67.2, "log10_of_the_rate_per_second_with_1_mol_per_L_of_etchant": {"ωB97M-V": 2.9, "PBE0-D3(BJ)": 4.9, "r²SCAN-D4": 5.5, "LC-ωPBE-D3(BJ)": 5.2, "ωB97M-V in C-PCM": 2.9}}, {"celsius": 160, "barrier_by_ωB97M-V_kJ_per_mol": 67.9, "log10_of_the_rate_per_second_with_1_mol_per_L_of_etchant": {"ωB97M-V": 4.8, "PBE0-D3(BJ)": 6.3, "r²SCAN-D4": 6.8, "LC-ωPBE-D3(BJ)": 6.6, "ωB97M-V in C-PCM": 4.7}}], "net_reaction": {"about": "That bond's reaction with the neutral reagent, between separate molecules in the continuum with no explicit water, each at 1 mol/L but for water, which is pure. Against eight measured equilibria, ωB97M-V's net reactions are 28 kJ/mol (109%) too favourable for the four in which HF replaces a borate's OH, and 6 (47%) off on average for the rest.", "smiles": "O=P(O)(O)O + [OH][Ga]([OH])(<-[OH2])[PH2] >> O=P(O)(O)[O][Ga]([OH])([OH])<-[OH2] + P", "free_energy_at_25_C_kJ_per_mol": {"ωB97M-V": -54.9, "PBE0-D3(BJ)": -47.9, "r²SCAN-D4": -54.7, "LC-ωPBE-D3(BJ)": -55.5, "CCSD(T)": -52.4, "ωB97M-V in C-PCM": -61.3}, "energy_without_thermal_terms_by_ωB97M-V_kJ_per_mol": -61.0}, "other_saddles_or_held_points": {"about": "These are the structures' own B3LYP-D4 energies, with no thermal terms, above the reactants' complex. None is on the paths above.", "list": [{"between": ["intermediate 2", "an intermediate with the bond whole, and no new group other than water on the metal"], "is_a_saddle": true, "energy_kJ_per_mol": 38.4, "changing_bonds_ang": ["Ga–O 2.46"]}, {"between": ["the reactants' complex", "an intermediate with the bond whole, and no new group other than water on the metal"], "is_a_saddle": true, "energy_kJ_per_mol": 69.3, "changing_bonds_ang": ["P–H 1.62", "O–H 1.31"]}]}, "starts_in_the_search": 9518, "series": ["Ga(OH)₂(H₂O) bound to an element of group V, in which what changes is the group that leaves", "M(OH)₂(H₂O)–PH₂, in which what changes is the element M", "Ga(OH)₂(H₂O)–PH₂ with each etchant"], "structures_ang": {"the separate cluster": ["O -1.151 -0.376 1.801", "Ga -0.416 0.372 0.276", "O -0.012 2.095 0.812", "O 1.518 -0.405 0.326", "P -1.247 -0.120 -1.848", "H -1.547 -1.241 1.620", "H 0.282 2.644 0.070", "H 1.588 -1.322 0.006", "H 1.930 -0.399 1.209", "H -0.044 0.250 -2.509", "H -0.902 -1.498 -1.764"], "the reactants' complex": ["O 0.257 0.530 -1.996", "Ga -0.570 1.648 -0.766", "O -2.017 0.394 -0.324", "O 0.535 1.508 0.839", "P -1.340 3.808 -1.104", "O -1.061 -1.722 0.690", "P 0.131 -2.409 0.040", "O 0.216 -1.985 -1.483", "O 1.445 -2.263 0.746", "O -0.152 -3.985 -0.055", "O -0.637 0.069 2.683", "O 2.694 0.096 0.528", "H 1.113 0.864 -2.304", "H -2.703 0.741 0.269", "H 1.407 1.008 0.680", "H 0.085 1.018 1.603", "H -0.021 4.333 -1.201", "H -1.490 3.631 -2.507", "H -1.676 -0.497 0.078", "H 0.257 -0.978 -1.669", "H -1.025 -4.211 -0.417", "H -0.026 -0.237 3.371", "H -0.778 -0.708 2.085", "H 2.286 -0.812 0.576", "H 3.069 0.161 -0.364"], "saddle 1": ["O -1.065 0.651 -0.626", "Ga 0.373 1.007 0.505", "O 1.809 1.410 -0.858", "O 1.093 -0.784 0.788", "P 0.643 2.558 2.202", "O -0.732 -2.268 1.921", "P -1.875 -1.282 1.974", "O -3.017 -1.986 2.855", "O -2.572 -1.156 0.538", "O -1.517 0.092 2.463", "O 1.351 0.189 -3.156", "O 1.778 -1.957 -1.447", "H -1.574 1.454 -0.812", "H 1.994 2.357 -0.976", "H 0.461 -1.421 1.265", "H 1.362 -1.248 -0.072", "H 1.214 3.546 1.352", "H -0.680 3.056 2.077", "H 1.650 1.020 -1.769", "H -3.811 -1.441 2.985", "H -2.078 -0.463 -0.008", "H 1.951 0.340 -3.905", "H 0.455 0.326 -3.505", "H 1.599 -1.296 -2.153", "H 1.188 -2.703 -1.638"], "intermediate 1": ["O 2.285 0.244 -0.868", "Ga 0.576 1.245 -0.804", "O 3.362 0.034 1.456", "O -0.300 0.398 -2.207", "P 0.997 3.520 -0.626", "O -1.439 -0.888 2.407", "P -0.068 -0.716 1.641", "O 1.054 -0.713 2.624", "O 0.095 -1.956 0.668", "O -0.208 0.553 0.779", "O -3.395 -1.093 0.676", "O -1.607 -1.698 -1.319", "H -0.545 -1.956 -0.110", "H 2.557 -0.217 1.985", "H -1.172 -0.905 -1.758", "H -0.769 1.027 -2.776", "H 1.004 3.729 -2.032", "H -0.380 3.843 -0.476", "H -2.242 -0.935 1.790", "H 2.760 0.160 0.038", "H -1.711 -2.381 -1.999", "H -2.866 -1.295 -0.134", "H 3.636 0.901 1.792", "H -3.835 -0.249 0.492", "H 2.211 -0.652 -1.238"], "saddle 2": ["O 2.422 0.136 0.413", "Ga 0.923 0.767 1.322", "O -2.948 2.239 0.025", "O 0.729 -3.619 -0.767", "P -0.085 2.725 0.461", "O -1.545 -2.512 -0.112", "P -1.390 -0.945 -0.026", "O -2.732 -0.337 0.225", "O -0.312 -0.662 1.035", "O -0.851 -0.427 -1.423", "O 1.294 0.764 3.129", "O 1.641 -1.205 -1.696", "H 3.095 0.822 0.286", "H -2.925 1.223 0.075", "H 1.192 -2.821 -1.121", "H -3.192 2.467 -0.889", "H 0.247 3.784 1.328", "H 0.635 3.080 -0.696", "H -0.679 -3.000 -0.322", "H -1.722 2.554 0.180", "H 0.099 -0.700 -1.628", "H 0.638 1.268 3.634", "H 1.250 -3.899 0.002", "H 2.047 -0.670 -0.946", "H 2.167 -1.034 -2.491"], "intermediate 2": ["O -0.915 1.737 0.355", "Ga -1.338 -0.062 0.591", "O -2.775 -0.683 1.564", "O -0.241 -0.020 2.348", "P -2.561 -0.230 -1.765", "O -0.213 -1.412 -0.114", "P 1.045 -1.650 -0.968", "O 1.320 -0.358 -1.843", "O 2.273 -1.802 0.031", "O 0.979 -2.843 -1.847", "O 1.589 1.832 -0.402", "O 2.320 0.301 1.668", "H 0.625 1.933 -0.129", "H -3.538 -0.903 1.012", "H 0.739 0.099 2.198", "H -0.336 -0.839 2.860", "H -1.725 -0.026 -2.881", "H -3.078 -1.502 -2.085", "H -1.487 2.173 -0.293", "H -3.659 0.575 -2.135", "H 2.361 -1.062 0.698", "H 1.456 0.503 -1.339", "H 1.877 2.675 -0.782", "H 3.042 0.544 2.267", "H 2.241 1.018 0.989"], "saddle 3": ["O -0.925 1.725 0.397", "Ga -1.232 -0.041 0.827", "O -2.753 -0.672 1.615", "O -0.110 -0.021 2.473", "P -2.684 -0.224 -1.907", "O -0.301 -1.354 -0.124", "P 0.960 -1.613 -0.973", "O 1.278 -0.315 -1.823", "O 2.176 -1.820 0.028", "O 0.853 -2.787 -1.871", "O 1.592 1.853 -0.355", "O 2.363 0.281 1.666", "H 0.631 1.960 -0.085", "H -3.492 -0.721 0.992", "H 0.873 0.092 2.277", "H -0.198 -0.817 3.023", "H -1.754 -0.006 -2.952", "H -2.979 -1.569 -2.235", "H -1.521 2.036 -0.301", "H -3.801 0.352 -2.560", "H 2.314 -1.081 0.686", "H 1.434 0.536 -1.308", "H 1.890 2.698 -0.723", "H 3.118 0.501 2.233", "H 2.267 1.008 0.997"], "the products' complex": ["O 0.698 2.336 1.274", "Ga -0.677 1.121 1.177", "O -1.273 1.047 -0.679", "O -2.246 1.370 2.065", "P -2.891 -1.794 -0.742", "O 0.566 -1.855 -0.607", "P 0.986 -1.629 0.909", "O 2.460 -1.051 0.893", "O 0.059 -0.555 1.518", "O 0.952 -2.924 1.627", "O 2.616 1.330 -0.227", "O 0.862 0.403 -2.033", "H 1.628 0.826 -1.566", "H -1.892 0.283 -0.815", "H 1.977 1.854 0.338", "H -2.115 1.444 3.023", "H -4.270 -2.117 -0.751", "H -2.495 -2.772 -1.687", "H 0.403 3.251 1.156", "H -2.559 -2.547 0.411", "H 0.672 -1.069 -1.209", "H 2.576 -0.143 0.474", "H 3.451 1.820 -0.257", "H 1.011 0.488 -2.987", "H -0.499 0.882 -1.305"]}, "run_times": ["search by a learned potential (OrbMol-v2) plus a model of solvation (25 atoms): 692 s on 32 vCPUs (AMD EPYC).", "convergence of saddles, with the descents to their ends, by B3LYP-D4 in C-PCM water, in PySCF, 7 runs (25 atoms): 325 to 1,273 s each on 8 vCPUs (AMD EPYC).", "relaxation of the lowest candidates by B3LYP-D4 in C-PCM water, in PySCF, 5 runs (15 to 25 atoms): 332 to 697 s each on 8 vCPUs (AMD EPYC).", "search by a learned potential (OrbMol-v2) plus a model of solvation, 6 runs (11 to 25 atoms): 83 to 1,457 s each on 16 vCPUs (AMD EPYC, Intel Xeon).", "vibrations by B3LYP-D4 in C-PCM water, in PySCF, 10 runs (14 to 25 atoms): 88 to 1,275 s each on 16 vCPUs (AMD EPYC, Intel Xeon).", "def2-TZVPD single points in PySCF, in four functionals in SMD water, and in ωB97M-V also in C-PCM and a vacuum, 11 runs (25 atoms): 463 to 672 s each on 8 vCPUs (AMD EPYC, Intel Xeon).", "relaxation of the lowest candidates by B3LYP-D4 in C-PCM water, in PySCF, 5 runs (4 to 14 atoms): 14 to 160 s each on 4 vCPUs (AMD EPYC).", "vibrations by B3LYP-D4 in C-PCM water, in PySCF, 3 runs (4 to 11 atoms): 8 to 197 s each on 4 vCPUs (AMD EPYC).", "def2-TZVPD single points in PySCF, in four functionals in SMD water, and in ωB97M-V also in C-PCM and a vacuum, 6 runs (4 to 15 atoms): 18 to 288 s each on 4 vCPUs (AMD EPYC, Intel Xeon).", "search by a learned potential (OrbMol-v2) plus a model of solvation, 2 runs (4 to 8 atoms): 14 to 161 s each on 4 vCPUs (AMD EPYC)."]}